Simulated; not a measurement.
{"formula": "MgAlBO4", "space_group": "Pnma", "property": "electronic permittivity and Born charges", "method": {"name": "HSE06 perturbation theory, with the ions held, on the structure from r²SCAN", "program": "dft", "known_error": "In our tests of HSE06 on 19 crystals without moments, the electronic permittivity was typically 2% from the measured one, and at worst 35% too low."}, "notes": ["The indices and the reflectance, at normal incidence, hold well below the gap and above the vibrations, and the polarisability is by Clausius and Mossotti's relation. A single permittivity is a mean over directions, and the single index and the reflectance follow from the mean electronic permittivity. The principal indices are listed lowest first, and the birefringence is their spread.", "Tensors have x along a and y in the plane of a and b, and a Born tensor is that of the atom at its site's listed position, with a row for each direction of the field. An element's sites are numbered in the structure's order.", "The structure's stability wasn't tested in HSE06.", "The remaining notes are on the crystal's structure and ground state.", "The gap in r²SCAN is typically 20 to 30% too narrow, by our tests."], "values": {"electronic_permittivity": 2.79, "refractive_index": 1.67, "principal_refractive_indices": [1.648, 1.677, 1.685], "birefringence": 0.037, "reflectance_below_the_gap": 0.063, "electronic_polarisability_Å3_per_formula_unit": 5.4, "electronic_permittivity_tensor": [[2.72, 0, 0], [0, 2.81, 0], [0, 0, 2.84]], "born_charges_e": [{"site": "Mg", "mean": 2.13, "tensor": [[2.41, 0, 0.09], [0, 2.03, 0], [-0.01, 0, 1.95]]}, {"site": "Al", "mean": 2.81, "tensor": [[2.35, -0.39, 0.17], [-0.36, 3.04, -0.16], [0.02, 0.05, 3.03]]}, {"site": "B", "mean": 2.26, "tensor": [[1.85, 0, 0.03], [0, 2.26, 0], [-0.05, 0, 2.67]]}, {"site": "O1", "mean": -1.8, "tensor": [[-1.93, 0, -0.12], [0, -1.73, 0], [-0.12, 0, -1.75]]}, {"site": "O2", "mean": -1.87, "tensor": [[-1.35, 0, -0.11], [0, -1.63, 0], [-0.15, 0, -2.62]]}, {"site": "O3", "mean": -1.76, "tensor": [[-1.67, 0.21, -0.01], [0.24, -1.99, -0.18], [-0.01, -0.13, -1.64]]}]}, "measured": ["Measured: refractive index 1.685 (sinhalite, single crystal, at 589 nm, mean over directions).", "Measured: refractive index 1.69 (sinhalite, single crystal, at 589 nm, mean of the principal indices).", "Measured: size of the birefringence 0.038 (sinhalite, at 589 nm).", "Measured: size of the birefringence 0.039 (sinhalite, at 589 nm)."], "structure": {"cell": {"a": 9.867, "b": 5.673, "c": 4.325}, "sites": [["Mg", "4c", 0.2243, 0.25, 0.4859], ["Al", "4a", 0, 0, 0], ["B", "4c", 0.4127, 0.25, 0.9086], ["O", "4c", 0.056, 0.25, 0.7561], ["O", "4c", 0.4193, 0.25, 0.2405], ["O", "8d", 0.1489, 0.5386, 0.2649]], "relaxed_in": "r²SCAN", "starting_structure": "a measured one from the Crystallography Open Database"}, "ground_state": {"method": "r²SCAN", "program": "dft", "energy_above_hull_meV_per_atom": 0, "magnetic_order": "none"}, "run_times": {"this_property": ["HSE06 single point (28 atoms, 12 k-points): 16 s on 16 vCPUs (AMD EPYC).", "HSE06 DFPT permittivity and Born charges with their ground state (28 atoms, 12 k-points): 4.2 min on 16 vCPUs (AMD EPYC).", "Together these used 72 vCPU-minutes."]}}